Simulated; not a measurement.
{"formula": "Sc2TiO5", "space_group": "Cmcm", "property": "Seebeck coefficient against doping and temperature", "of": {"carriers": "holes"}, "method": {"name": "Boltzmann equation at a constant relaxation time, on r²SCAN's bands with spin–orbit coupling", "program": "The DFT code and BoltzTraP2 26.3.1", "known_error": "In our only tests with gaps over 1 eV in r²SCAN, on three oxides and TiCoSb, whose gaps reach 2.2 eV, it fell short of all 14 measured coefficients, typically by a third. Our checks add no k-points between the lines that a note describes, so a value can occasionally be off by several times what they show, above all where many bands cross near an edge, as in a supercell."}, "notes": ["Each mass is that of one parabolic band with as many holes and the same conductivity or Seebeck coefficient.", "The values without an axis are for grains of all orientations side by side.", "While one sign of carrier conducts, the coefficient depends on how the relaxation time changes with energy, and not on its length. The second set of values has scattering in proportion to the density of states, which in doped crystals missed measurements by more, nearly always falling short, and sometimes had the wrong sign.", "Doping only moves the Fermi level in the static crystal's bands, which is crude at 10²¹ per cm³. Phonon drag and polarons are left out, and whether the crystal can be so doped or so heated isn't calculated.", "The remaining notes are on the crystal's structure and ground state.", "In a wide-gap oxide of Ti, V, Nb, Ta, Mo or W, the gap in r²SCAN is typically 0 to 15% below the measured edge of absorption, by our tests."], "caution": "Some of these results are doubtful; see the notes after them.", "values": {"net_doping_per_cm3": [1e+18, 1e+19, 1e+20, 1e+21], "seebeck_coefficient_microvolt_per_K": {"300 K": [622, 424, 233, 85], "600 K": [718, 520, 324, 143], "900 K": [770, 572, 374, 185]}, "seebeck_coefficient_with_scattering_by_density_of_states_microvolt_per_K": {"300 K": [563, 365, 176, 44], "600 K": [654, 456, 260, 88], "900 K": [707, 509, 312, 125]}, "seebeck_coefficient_by_axis_microvolt_per_K": {"a": {"300 K": [604, 406, 214, 60], "600 K": [689, 491, 295, 118], "900 K": [758, 559, 363, 185]}, "b": {"300 K": [618, 420, 229, 77], "600 K": [705, 506, 310, 126], "900 K": [752, 554, 357, 166]}, "c": {"300 K": [629, 431, 241, 94], "600 K": [729, 531, 335, 154], "900 K": [778, 580, 383, 191]}}, "conductivity_over_relaxation_time_1e18_per_ohm_m_s": {"300 K": [0.018, 0.18, 1.7, 15], "600 K": [0.015, 0.15, 1.5, 13], "900 K": [0.012, 0.12, 1.2, 11]}, "conductivity_over_relaxation_time_by_axis_1e18_per_ohm_m_s": {"a": {"300 K": [0.0097, 0.097, 0.93, 6.2], "600 K": [0.0068, 0.068, 0.66, 4.9], "900 K": [0.005, 0.05, 0.49, 4.1]}, "b": {"300 K": [0.013, 0.13, 1.2, 10], "600 K": [0.01, 0.1, 1.0, 8.4], "900 K": [0.0078, 0.078, 0.76, 6.5]}, "c": {"300 K": [0.03, 0.3, 3.0, 29], "600 K": [0.028, 0.28, 2.8, 26], "900 K": [0.024, 0.24, 2.4, 22]}}, "fermi_level_below_the_valence_band_top_eV": {"300 K": [-0.12, -0.06, 0.01, 0.12], "600 K": [-0.3, -0.19, -0.06, 0.09], "900 K": [-0.52, -0.34, -0.16, 0.05]}, "conductivity_mass_in_electron_masses": {"300 K": [1.6, 1.6, 1.6, 1.9], "600 K": [1.9, 1.9, 1.9, 2.2], "900 K": [2.3, 2.3, 2.3, 2.6]}, "seebeck_mass_in_electron_masses": {"300 K": [2.7, 2.7, 2.7, 3.0], "600 K": [2.8, 2.8, 2.9, 2.9], "900 K": [2.8, 2.8, 2.8, 2.8]}, "highest_power_factor_over_relaxation_time_1e10_W_per_m_K2_s": {"300 K": 12, "600 K": 27, "900 K": 38}, "doping_at_that_power_factor_per_cm3": {"300 K": 4e+20, "600 K": 8e+20, "900 K": 1e+21}, "seebeck_coefficient_at_that_power_factor_microvolt_per_K": {"300 K": 129, "600 K": 160, "900 K": 185}, "gap_of_these_bands_eV": 3.62}, "structure": {"cell": {"a": 3.872, "b": 10.256, "c": 10.063}, "sites": [["Sc", "8f", 0, 0.142, 0.0649], ["Ti", "4c", 0, 0.8222, 0.25], ["O", "4c", 0, 0.2634, 0.25], ["O", "8f", 0, 0.0488, 0.6205], ["O", "8f", 0, 0.2993, 0.5838]], "relaxed_in": "r²SCAN", "starting_structure": "a calculated one from the Open Quantum Materials Database"}, "ground_state": {"method": "r²SCAN", "program": "dft", "energy_above_hull_meV_per_atom": 7, "magnetic_order": "none"}, "notes_on_the_results": {"notes": ["The bands have a gap of 3.62 eV, against a gap of 3.62 eV without spin–orbit coupling.", "Within 0.3 eV of their top, the valence bands have maxima at a point near k = (0.29, 0.01, 0) (2 valleys). Here k is in the reciprocal axes of the conventional cell. Valleys with a barrier of under 15 meV between them count as one. Where two bands cross, the interpolation can make the crossing look like a valley.", "The sums count the calculated bands' states within 1.2 eV of the band edges, with BoltzTraP2's limit on the Fermi function's argument (fd._FD_XMAX) set to 60. For the second set, our script finds the mean squared velocity at each energy in bins of 0.005 meV, on up to eight randomly shifted k-meshes.", "BoltzTraP2 interpolated the bands from 774 k-points that symmetry leaves distinct, and misses further points near the edges by about 2 meV. The crystal's lattice planes lie up to 10.1 Å apart, so each k-point near a band edge was put on a line of 16 across the zone, at right angles to those planes. As a check, the sums were repeated with lines of half as many, and with a Fourier series that is smoother from one line to the next, each time with other random shifts. That changes the given tables of Seebeck coefficients and conductivities by 4% or less, with a coefficient's size taken as at least 86 μV/K and at most 500.", "The highest power factor is sought among the dopings of 10¹⁷ to 10²¹ per cm³ that give the coefficient the carriers' own sign, and leave the Fermi level within 0.5 eV of the gap. At 900 K it is still rising at one of those limits.", "The remaining notes are on the crystal's structure and ground state.", "The crystal lies 7 meV per atom above another structure of this formula, one from the Materials Project in space group Cmc2_1."]}, "run_times": {"this_property": ["r²SCAN+SOC single point with band energies, 2 runs (16 atoms, 48 k-points): 15 s (bands at 50 k-points) and 35 s (bands at 158 k-points) on 16 vCPUs (AMD EPYC).", "r²SCAN+SOC single point with band energies, 3 runs (16 atoms, 48 k-points): from 34 s (bands at 202 k-points) to 84 s (bands at 203 k-points) on 16 vCPUs (Intel Xeon), summing to 2.8 min.", "BoltzTraP2, band interpolation and Boltzmann transport, 3 runs (16 atoms, 19 bands): from 20 s (430 irreducible k-points) to 32 s (774 irreducible k-points) on 4 vCPUs (AMD EPYC), summing to 78 s.", "BoltzTraP2, band interpolation and search for valleys (16 atoms, 19 bands, 172 irreducible k-points): 3 s on 4 vCPUs (AMD EPYC).", "Together these used 64 vCPU-minutes."]}}